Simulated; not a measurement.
{"step": "H in the N vacancy → the vacancy + H on a nearby anion, in a cell of charge +2", "site": "a vacancy of N", "place": "1.2 Å into the amorphous Si₃N₄ from interface 1, the Ga face, (0001), of GaN under Si₃N₄", "stack": "Si₃N₄ on the polar faces of GaN", "series": ["the reactions of one N vacancy (at N253, a vacancy of N) in a stack of Si₃N₄ on the polar faces of GaN, by the reagent", "the step H in the N vacancy → the vacancy + H on a nearby anion, in a cell of charge +2, at the N vacancy of amorphous Si₃N₄ in a stack of Si₃N₄ on the polar faces of GaN, by its depth at interface 1, the Ga face, (0001), of GaN under Si₃N₄", "H in the N vacancy → the vacancy + H on a nearby anion, in a cell of charge +2, at the vacancy that N253 leaves in a stack of Si₃N₄ on the polar faces of Al₀.₂₅Ga₀.₇₅N, and in stacks of the same bonding, by the channel's share of Al"], "model": "The clean cell has 292 atoms and is 11.5 × 11.5 Å in the plane. It repeats 12 Å of GaN and 11 Å of amorphous Si₃N₄, with no vacuum. In the plane the GaN has r²SCAN's lattice constant (a = 3.184 Å). The film is one small network of about 3.0 g/cm³, which stands in for the glass. 10% of its atoms are H, which its band edges and permittivity leave out. Interface 1 has 13 Ga–N bonds to the film. Interface 2 has seven N–Si bonds to the film, with three threefold N atoms left unbonded to it. Both faces' bonding was chosen by counting electrons, to fill every bond and to offset the crystal's polarisation. In r²SCAN the highest filled level, which lies mostly on N in the film, is 0.4 eV over the channel's valence edge. The cell has one twofold N atom, five fourfold N atoms and one fivefold Si atom. The cell is one of 48 networks that were annealed by switching bonds under a model of springs, with 21 H atoms on chosen sorts of site. The learned potential PET-MAD relaxed the lowest, and r²SCAN chose among eight for a low energy, a clean gap, a small field in the channel and a usual density. The cell was aged until 47 anneals and pushes with PET-MAD proposed nothing that r²SCAN put 0.01 eV lower. r²SCAN then relaxed its atoms and its period. A real interface has many local structures, and this is only one.", "method": "Plane-wave PAW DFT in our DFT code, with waves that fade out about a cutoff of 510 eV and end at 561, the one k-point (¼, ¼, ¼) and 0.01 eV of Gaussian smearing. A model of springs sketched routes for this step, with its possible partners and the sides from which they meet. A learned potential followed those, and proposed 4 routes. The meta-GGA r²SCAN took a single point at each one's top, and relaxed the ends of each, with all atoms free in a fixed lattice. It ran a climbing-image nudged elastic band of five inner images on 3 of them, and the one with about the lowest top is given, with a preference for the named bonds and for low ends. The screened hybrid HSE06 then relaxed that route's ends and band again. The values in the double range-separated hybrid HISS are single points on HSE06's structures. A charge's periodic images are removed by this study's own solution of Komsa and Pasquarello's model for layered dielectrics. A band edge is the bulk's in the same functional, lined up by the potential in its layer. Every functional's start, top and end were solved with a search for lower electronic states. This is one step at one site of one model, and another mechanism can be lower. The energies have no vibrations, tunnelling or temperature.", "known_errors": "Against 10 measured activation energies of H₂'s reaction with dangling bonds and of the H's loss, with zero-point terms, HSE06 was 0.35 eV off on average (16% of their size). That missed our marks, but beat predicting no change between like cases. The others' mean misses were: HISS 0.36 eV (17%), r²SCAN 0.39 eV (18%). At the Si and Ge of a channel, its barriers counted from H₂ in the gas were on average 0.33 eV too low (21%), and its energies to free an H atom 0.48 eV too high (18%). Some of the measured barriers count from H₂ dissolved in the oxide, which could move that first error by 0.1 eV (6%) either way. Those are all in Si, SiGe, SiC or SiO₂, and no other material's, passivant's or step's energy was checked. In 162 cases drawn at random, a wider search from another seed found a top over 0.1 eV lower in r²SCAN for 11, by up to 1.05 eV (65% of its barrier). In 124 cases, VASP's r²SCAN barrier on the same structures differed by 0.01 eV on average (0.9%).", "notes": ["In HSE06 and r²SCAN the top still has the end's bonds unstretched. They change between other images, where a top of their own wasn't climbed, and could be higher.", "In HSE06 the path passes a well of at least 0.64 eV, so it is more than one step, and only one of its tops was climbed.", "In r²SCAN the path passes a well of at least 0.50 eV, so it is more than one step, and only one of its tops was climbed.", "In r²SCAN another route's end, with the products placed otherwise, lies 0.27 eV under this one's, so the barrier from there is that much higher."], "conventions": "The reaction energy is the end's less the start's. Each is this route's own local minimum, with the reactants or the products side by side, and their lowest form can lie well under it. Atoms keep their numbers in the clean stack, but for added ones and the site's own H, which follow those, and z runs across the layers. Each near atom is given in one periodic image, so a bond may cross the cell's edge. An IAO charge is an atom's charge in our DFT code's intrinsic atomic orbitals. This thin cell's gap is wider than the bulk's, so it can hold a carrier on atoms that it would leave in a thick layer.", "bonds_in_HSE06": {"broken": ["Ga149–H293", "Si198–H293", "Si211–N286"], "formed": ["N243–H293"]}, "barrier_eV": {"HSE06": 2.55, "HISS": 2.61, "r²SCAN": 2.5}, "reverse_barrier_eV": {"HSE06": 2.43, "HISS": 2.39, "r²SCAN": 2.39}, "reaction_energy_eV": {"HSE06": 0.12, "HISS": 0.22, "r²SCAN": 0.12}, "agreement_of_the_functionals": {"spread_of_the_barrier": "0.11 eV, or 4% of HSE06's barrier", "all_give_the_reaction_energy_one_sign": true}, "paths": {"HSE06": {"distance_along_it_angstrom": [0.0, 1.1, 2.27, 3.09, 4.25, 5.44, 6.56], "uncorrected_energy_eV": [0.0, 0.23, 2.4, 1.76, 2.51, 1.66, 0.07], "lengths_angstrom": {"Ga149–H293": [1.95, 2.0, 2.05, 2.3, 2.77, 3.8, 4.26], "Si198–H293": [1.56, 1.6, 1.64, 1.98, 1.9, 2.2, 2.34], "Si211–N286": [2.01, 2.84, 3.14, 3.08, 2.85, 2.86, 3.25], "N243–H293": [2.59, 2.54, 1.5, 1.02, 1.02, 0.99, 1.03]}}, "r²SCAN": {"distance_along_it_angstrom": [0.0, 1.04, 2.21, 3.01, 4.07, 5.33, 6.35], "uncorrected_energy_eV": [0.0, 0.17, 2.29, 1.79, 2.47, 1.57, 0.07], "lengths_angstrom": {"Ga149–H293": [1.92, 1.96, 1.99, 2.29, 2.74, 3.85, 4.24], "Si198–H293": [1.57, 1.6, 1.63, 1.95, 1.88, 2.25, 2.35], "Si211–N286": [2.04, 2.83, 3.12, 3.09, 2.93, 2.95, 3.24], "N243–H293": [2.59, 2.54, 1.52, 1.03, 1.03, 1.0, 1.03]}}}, "hydrogen's_vibrations_in_r²SCAN": {"moving_atoms_with_all_others_held": ["H293"], "harmonic_modes_per_cm": {"start": [784, 1033, 1733], "top": [668, 846, 3153], "end": [880, 1181, 3045]}, "note": "The top's unstable mode needs atoms that are held here, so it isn't among these, and the top's zero-point term keeps a mode too many.", "zero_point_energy_to_add_eV": {"barrier": {"H": 0.069, "D": 0.049}, "reverse_barrier": {"H": -0.027, "D": -0.019}, "reaction_energy": {"H": 0.096, "D": 0.068}}}, "rates": {"about": "Estimates as (kT/h) exp(−barrier/kT), with any zero-point term above, and with no entropy or tunnelling. They are for atoms that already lie as at that end, so the supply of a reactant isn't in them. A barrier under 0.15 eV has none, nor has a path with no top between its ends, or an end that is held or that lies over a dip. The isotope ratio is from the harmonic partition functions of the modes above. An error of 0.1 eV is a factor of 18 at 125 °C, and of 6 at 400 °C.", "forward at 125 °C": {"log10_per_second": {"HSE06": -20.2, "HISS": -21.0, "r²SCAN": -19.6}, "spread_in_decades": 1.4, "rate_over_that_with_D_for_every_moving_H": 0.5}, "forward at 400 °C": {"log10_per_second": {"HSE06": -6.5, "HISS": -6.9, "r²SCAN": -6.1}, "spread_in_decades": 0.8, "rate_over_that_with_D_for_every_moving_H": 0.7}, "reverse at 125 °C": {"log10_per_second": {"HSE06": -17.5, "HISS": -17.0, "r²SCAN": -17.0}, "spread_in_decades": 0.5, "rate_over_that_with_D_for_every_moving_H": 1.2}, "reverse at 400 °C": {"log10_per_second": {"HSE06": -4.8, "HISS": -4.5, "r²SCAN": -4.5}, "spread_in_decades": 0.3, "rate_over_that_with_D_for_every_moving_H": 1.1}}, "electrons_in_HSE06": {"gap of GaN, eV": 3.21, "start": {"iao_charges": {"H293": -0.19, "Si211": 1.46, "Si198": 1.37, "Ga149": 0.86, "N243": -1.07}, "localised orbitals over the valence edge of GaN": [{"eV": 4.32, "spin": "both", "filling": 0.0, "largest_shares": {"Ga149": 0.14, "H293": 0.11, "N123": 0.04, "Si198": 0.04}}]}, "top": {"iao_charges": {"H293": 0.21, "Si211": 1.45, "Si198": 0.9, "Ga149": 0.72, "N243": -0.95}, "localised orbitals over the valence edge of GaN": [{"eV": 2.65, "spin": "both", "filling": 0.0, "largest_shares": {"Si198": 0.27, "Si211": 0.14, "H293": 0.05, "N238": 0.05}}]}, "end": {"iao_charges": {"H293": 0.31, "Si211": 1.32, "Si198": 1.08, "Ga149": 0.64, "N243": -0.91}, "localised orbitals over the valence edge of GaN": [{"eV": 2.74, "spin": "both", "filling": 0.0, "largest_shares": {"Si211": 0.31, "Si198": 0.18, "N276": 0.08, "Ga149": 0.07}}]}}, "ends_in_HSE06": {"start": [{"atom": "H293", "bonds_angstrom": {"Si198": 1.564, "Ga149": 1.945}, "bond_angles_degrees": [125.4]}, {"atom": "Si211", "bonds_angstrom": {"N276": 1.662, "N275": 1.717, "N151": 1.855, "N286": 2.014}, "bond_angles_degrees": [85.1, 107.2, 108.4, 108.8, 115.7, 130.3]}, {"atom": "Si198", "bonds_angstrom": {"H293": 1.564, "N243": 1.698, "N238": 1.702, "N262": 1.743}, "bond_angles_degrees": [102.2, 105.1, 106.4, 109.3, 109.6, 123.5]}, {"atom": "Ga149", "bonds_angstrom": {"N133": 1.895, "N135": 1.901, "N123": 1.904, "H293": 1.945}, "bond_angles_degrees": [94.4, 94.8, 113.3, 115.5, 117.3, 118.4]}, {"atom": "N243", "bonds_angstrom": {"Si208": 1.671, "Si198": 1.698, "Ga146": 1.952}, "bond_angles_degrees": [110.0, 114.5, 126.6]}], "end": [{"atom": "H293", "bonds_angstrom": {"N243": 1.033}}, {"atom": "Si211", "bonds_angstrom": {"N276": 1.674, "N275": 1.704, "N151": 1.782}, "bond_angles_degrees": [112.3, 113.3, 119.1]}, {"atom": "Si198", "bonds_angstrom": {"N238": 1.728, "N262": 1.745, "N243": 1.844}, "bond_angles_degrees": [98.9, 103.3, 118.5]}, {"atom": "Ga149", "bonds_angstrom": {"N135": 1.924, "N133": 1.934, "N123": 1.944}, "bond_angles_degrees": [107.7, 111.3, 113.4]}, {"atom": "N243", "bonds_angstrom": {"H293": 1.033, "Si208": 1.729, "Si198": 1.844, "Ga146": 2.077}, "bond_angles_degrees": [98.1, 105.1, 105.5, 111.1, 115.1, 119.8]}]}, "near_atoms_in_HSE06_angstrom": {"start": {"H293": [1.07, 1.68, -0.03], "N243": [-0.22, -0.56, 0.11], "Si198": [-0.2, 1.05, 0.64], "Si208": [0.77, -1.8, 0.64], "Ga146": [-0.62, -0.78, -1.79], "N238": [-1.59, 1.86, 0.09], "N151": [2.51, -1.26, 0.2], "N133": [-0.19, 0.99, -2.45], "Ga149": [1.54, 1.52, -1.91], "N262": [0.0, 1.51, 2.31], "N169": [0.73, -2.07, 2.29], "H170": [0.58, -1.31, 2.93], "Ga147": [-1.55, 2.2, -1.8], "Si211": [3.57, -0.16, 1.27], "N130": [0.72, -2.04, -2.41], "Si200": [-3.06, 1.2, 0.71], "N290": [-3.54, -0.3, 0.11], "N266": [0.5, -3.41, 0.09], "N275": [2.6, 0.34, 2.59], "H158": [-2.03, -2.99, 0.64], "N123": [2.89, 0.26, -2.36], "N128": [-2.36, -1.4, -2.36], "Si202": [-1.47, 2.22, 2.93], "N135": [2.03, 3.35, -2.1], "N157": [-2.99, -3.24, 0.38], "Si214": [-4.04, -1.76, 0.83], "N276": [4.57, 0.72, 0.28], "H156": [0.77, 4.61, 1.01], "N286": [4.68, -1.1, 2.66]}, "top, those over 0.1 Å from the start": {"H293": [0.0, 0.0, 0.0], "N243": [-0.52, -0.88, -0.03], "Si198": [0.03, 1.78, 0.65], "Si208": [0.63, -1.92, 0.57], "Ga146": [-0.7, -0.89, -1.92], "N238": [-1.56, 1.97, 0.1], "N151": [2.28, -1.18, 0.11], "Ga149": [1.47, 1.49, -1.8], "N262": [0.04, 1.73, 2.36], "H170": [0.5, -1.29, 2.84], "Si211": [3.1, 0.11, 0.99], "N130": [0.68, -2.12, -2.48], "N266": [0.51, -3.53, 0.04], "N128": [-2.45, -1.45, -2.43], "N276": [4.43, 0.74, 0.26], "N286": [4.84, -1.13, 2.87]}, "end, those over 0.1 Å from the start": {"H293": [-1.45, -0.75, 0.39], "N243": [-0.46, -0.6, 0.14], "Si198": [-0.08, 1.14, 0.6], "Si208": [0.63, -1.87, 0.61], "Ga146": [-0.66, -0.8, -1.92], "N151": [2.2, -1.17, 0.09], "Ga149": [1.51, 1.49, -1.69], "Si211": [2.83, 0.32, 0.84], "N290": [-3.39, -0.35, 0.13], "N266": [0.38, -3.44, 0.06], "N275": [2.54, 0.4, 2.52], "H158": [-2.01, -3.09, 0.61], "N276": [4.34, 0.74, 0.25], "N286": [4.88, -1.13, 2.9]}}, "other_routes_in_r²SCAN": ["Its top lies 0.04 eV under the given one's.", "Its top lies 0.07 eV over the given one's."], "run_times": ["r²SCAN relaxation in our DFT code (292 atoms): 60 s on 16 vCPUs (AMD EPYC).", "r²SCAN single point with a search for lower states in our DFT code, 4 runs (292 atoms): 124 to 397 s each on 16 vCPUs (AMD EPYC, AMD EPYC 9755).", "sketches of the reaction's routes from a model of springs: 6 s on 2 vCPUs (AMD EPYC).", "searches for saddles and their ends with a learned potential, and not DFT (292 atoms): 39 s on one shared H100.", "r²SCAN single point in our DFT code, 4 runs (292 atoms): 184 to 454 s each on 16 vCPUs (Intel Xeon).", "r²SCAN relaxation of a reaction's end in our DFT code, 8 runs (292 atoms): 86 to 651 s each on 16 vCPUs (AMD EPYC, Intel Xeon, Intel Xeon 6975P-C, Intel Xeon Platinum 8375C).", "r²SCAN elastic band in our DFT code, 3 runs (292 atoms): 1,343 to 1,958 s each on 16 vCPUs (AMD EPYC 9755, Intel Xeon 6975P-C).", "HSE06 relaxation in our DFT code (292 atoms): 520 s on 16 vCPUs (AMD EPYC).", "HSE06 single point with a search for lower states in our DFT code, 3 runs (292 atoms): 599 to 1,680 s each on 32 vCPUs (AMD EPYC, AMD EPYC 9755, Intel Xeon).", "HSE06 relaxation of a reaction's end in our DFT code, 2 runs (292 atoms): 542 to 869 s each on 16 vCPUs (AMD EPYC 9755, Intel Xeon).", "HSE06 elastic band in our DFT code (292 atoms): 5,416 s on 32 vCPUs (AMD EPYC 9755).", "HSE06 single point with a search for lower states in our DFT code (292 atoms): 39 s on one H100.", "HISS single point with a search for lower states in our DFT code, 4 runs (292 atoms): 620 to 2,384 s each on 32 vCPUs (AMD EPYC, Intel Xeon).", "r²SCAN displacements of hydrogen in our DFT code, 3 runs (292 atoms): 288 to 879 s each on 16 vCPUs (AMD EPYC, Intel Xeon)."]}